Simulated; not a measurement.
{"material": "amorphous Al₉₁Mg₉ oxide", "nominal_atomic_percent": {"Al": 37.07, "Mg": 3.67, "O": 59.27}, "how_its_cells_were_made": "The learned potential PET-MAD-S 1.6 cooled 6 melts of about 102 atoms (starting temperature 2900 to 3300 K) at 63 to 73 K/ps, with its pressure corrected to DFT's, to 45% of their starting temperature, and then to 300 K in a few ps. VASP, in r²SCAN+rVV10 without spin, then relaxed each glass's atoms and volume at 0 K. Springs kept the hot anions from pairing. So fast a quench leaves more disorder than a real glass has, and the composition may really crystallise or unmix.", "cell": "Number 1 of 6. One cell's values scatter about the glass's.", "atoms_in_the_cell": {"Al": 38, "Mg": 4, "O": 61}, "structure": {"method": "A learned potential's quench, last relaxed in r²SCAN+rVV10 by our DFT code.", "cubic_cell_side_angstrom": 10.453, "positions_angstrom": {"Al": [[10.14, 4.38, 8.89], [2.53, 8.11, 0.02], [6.81, 7.78, 6.47], [6.29, 1.0, 0.44], [5.08, 9.41, 1.48], [7.87, 4.42, 2.75], [10.18, 10.04, 10.25], [9.85, 1.22, 7.31], [2.23, 9.61, 2.9], [4.42, 9.25, 7.84], [2.87, 0.48, 0.6], [0.67, 3.43, 5.94], [6.4, 4.77, 6.81], [8.93, 1.57, 2.22], [7.89, 7.51, 3.68], [10.12, 7.39, 9.16], [2.82, 9.02, 5.53], [5.07, 4.03, 3.79], [7.61, 8.3, 0.42], [6.05, 1.54, 3.43], [5.1, 6.74, 9.01], [0.4, 0.86, 4.84], [1.67, 7.92, 7.67], [5.16, 9.03, 4.3], [0.93, 6.93, 2.33], [0.3, 4.3, 2.85], [9.53, 9.43, 2.75], [2.11, 2.88, 8.68], [9.57, 8.66, 6.09], [7.47, 2.95, 8.59], [2.55, 2.34, 3.17], [7.81, 5.25, 10.0], [7.89, 2.37, 5.78], [5.61, 6.0, 1.2], [5.0, 2.12, 8.28], [3.74, 4.59, 6.72], [8.97, 5.39, 5.69], [1.22, 6.07, 5.29]], "Mg": [[6.73, 0.21, 6.79], [2.57, 4.95, 0.56], [3.62, 6.81, 2.87], [1.59, 0.31, 8.41]], "O": [[8.14, 5.79, 3.83], [4.95, 4.55, 5.43], [0.7, 8.7, 2.4], [4.31, 2.41, 3.5], [8.2, 8.28, 2.09], [10.36, 10.31, 6.25], [1.46, 7.19, 9.27], [1.89, 3.71, 2.24], [8.12, 1.6, 7.48], [1.35, 4.17, 9.53], [10.09, 6.83, 5.72], [9.11, 8.64, 4.31], [1.85, 6.38, 3.7], [5.1, 0.4, 8.01], [5.36, 7.67, 1.89], [3.91, 8.21, 9.33], [2.62, 1.51, 9.64], [7.92, 9.09, 6.69], [7.17, 1.44, 1.92], [9.23, 8.54, 10.11], [6.86, 1.17, 5.0], [2.09, 4.69, 6.17], [3.26, 9.22, 1.35], [8.84, 3.43, 9.64], [5.72, 8.04, 7.79], [7.18, 5.01, 1.22], [10.17, 0.6, 8.9], [9.7, 0.62, 3.52], [4.62, 0.7, 0.81], [0.07, 4.6, 4.63], [10.27, 5.7, 1.93], [6.99, 4.68, 8.58], [4.45, 5.67, 10.35], [6.64, 3.36, 3.44], [2.2, 0.86, 2.22], [1.52, 2.28, 4.62], [1.51, 9.68, 10.22], [2.33, 6.82, 1.23], [7.53, 6.25, 6.54], [4.56, 9.44, 5.9], [2.24, 7.4, 6.12], [3.49, 8.53, 3.84], [6.12, 2.9, 7.19], [9.4, 5.89, 9.49], [6.54, 9.68, 0.34], [10.07, 4.45, 7.14], [1.76, 10.08, 4.56], [1.07, 2.18, 7.42], [9.45, 0.2, 1.22], [6.42, 7.89, 4.67], [5.48, 10.23, 3.1], [7.79, 4.05, 5.78], [6.77, 6.89, 10.13], [6.23, 2.18, 9.64], [4.8, 5.67, 7.6], [9.28, 3.27, 2.51], [4.71, 5.23, 2.59], [10.41, 8.28, 7.69], [2.6, 9.45, 7.42], [3.63, 3.19, 7.88], [9.71, 2.17, 5.67]]}}, "density": {"method": "The volume that VASP's r²SCAN+rVV10 gave after the learned potential's quench.", "known_error": "It was 4% from the measured density (root mean square) in 45 oxide glasses and dense films.", "g_per_cm3": 3.05}, "thermal_conductivity": {"method": "Calculated by the harmonic theory of Allen and Feldman, in r²SCAN+rVV10 without spin, by our plane-wave PAW DFT code. That relaxed the cell's atoms again at its volume, to 0.003 eV/Å, and found its force constants by perturbation theory, at 500 eV and Γ. They were interpolated to 4×4×4 wavevectors, with the long-ranged forces of the Born charges. A mode's diffusivity sums its couplings to the others by the heat flux, and we gave that sum's delta function a Gaussian's standard deviation of 1.5 meV, which is four spacings of the lower half of the modes. The modes have Bose–Einstein statistics, and the structure is frozen at every temperature. Anharmonicity, the long free paths of sound waves, any electrons' heat and a film's interfaces are left out.", "known_error": "It usually reads low, and it failed its check on films. For about 55 bulk oxide glasses at room temperature, it gave a median 0.8 of the measured value, and 0.65 to 1.1 for eight in ten. About a quarter of those were measured as diffusivities, which we multiplied by our own heat capacities. For 19 oxide and nitride films the median was 0.8 too, but that range was 0.5 to 1.6, and it predicted the changes between one laboratory's films no better than assuming none. In–Zn and In–Ga–Zn oxides read 0.45 to 0.75, and no oxide of Hf or Zr could be checked. Other temperatures are nearly unchecked, and the cold values can be much lower still, as Si₃N₄'s was at 100 K.", "cautions": ["Some of these results are doubtful; see the notes after them."], "at_300_k_w_per_m_k": 1.53, "along_x_y_and_z_at_300_k_w_per_m_k": [1.5, 1.61, 1.48], "by_temperature_w_per_m_k": {"100 K": 0.578, "150 K": 0.924, "200 K": 1.19, "250 K": 1.39, "300 K": 1.53, "400 K": 1.71, "500 K": 1.82, "600 K": 1.88}, "notes_on_the_results": {"cautions": ["In this cell, halving or doubling the Gaussian changes the value at 100 K by 11%."]}}, "dielectric_response": {"method": "Perturbation theory in r²SCAN+rVV10 by our DFT code, on a shifted 2×2×2 mesh, with the ions' part from the harmonic modes at Γ. One soft mode can dominate that part in a cell.", "known_error": "These weren't themselves checked against measurements. In 356 oxide cells both constants were a median 2% above those of a method in VASP, whose static constant erred by about 25% against measured oxides. That one was 1.6 to 1.8 times too high for five of nine films with much La or Zr, and only 0.4 to 0.6 of the four highest measured constants, those of Nb₂O₅, SrTa₂O₆, LaLuO₃ and a bismuth borate.", "electronic_dielectric_constant": 2.75, "static_dielectric_constant": 7.53, "mean_born_charges_e": {"Al": 2.71, "Mg": 2.04, "O": -1.82}}, "run_times": ["r²SCAN+rVV10 relaxation, perturbation theory with a field and Allen–Feldman sums in our DFT code (103 atoms): 380 s on 16 vCPUs (AMD EPYC)."]}